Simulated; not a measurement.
{"formula": "La2Pd6BSb", "space_group": "R-3m", "property": "orbital make-up of the electronic states", "method": {"name": "r²SCAN, with Löwdin's projections of the states", "program": "our DFT code", "known_error": "In our tests on 61 crystals, our DFT code and VASP agreed within 0.05 eV on a centre and 1 point on a share nine times in ten, but another choice of orbitals often changes a share by 10 to 60% of itself, and typically moves a centre by 0.1 eV, or by 0.3 for an early metal's d and 0.7 for a metal's p."}, "notes": ["Our DFT code projects the states on free atoms' orbitals, made orthogonal by Löwdin's method, and our own script averages over energy, so counts and shares are approximate.", "A shell's centre is the mean energy of the middle 80% of its filled states, over all its element's atoms, and its marks are the means around their 10% and 90% points. Its count includes its share of the bonds, so a formally empty shell has one too.", "Energies are from the Fermi level, and states are counted down to −12 eV, or −17 for La 5d, B 2p, Sb 5s and Sb 5p. A shell may have gaps between its marks, so its centre is a mean and needn't be a level. Weight in a distant band can pull a mark far out, and the centre too.", "Densities of states are of both spins, and are converged to about 5%, except beside narrow peaks and in dips. Those at the Fermi level are averaged over about 0.1 eV, so beside a steep edge they take in its tail.", "The rest of the states lies in shells that aren't named, such as most elements' outer s, or in no orbital, as between the atoms. Most metals' empty p shells aren't projected on, so their neighbours' counts and shares take in part of that weight.", "The d shell of La is wide enough to take in part of the neighbours' states, so its weight in the filled states and at the Fermi level can be too high.", "The f shell of La is empty in the free atom, so its count is mixed in from other states, and its weight in the filled states and at the Fermi level depends much on the projection.", "These states are calculated without spin–orbit coupling, which would split Sb 5p."], "structure": {"cell": {"a": 5.796, "c": 20.06}, "sites": [["La", "6c", 0, 0, 0.2303], ["Pd", "18h", 0.1646, 0.8354, 0.6071], ["B", "3a", 0, 0, 0], ["Sb", "3b", 0, 0, 0.5]], "relaxed_in": "r²SCAN", "starting_structure": "a calculated one from the Alexandria database"}, "values": {"filled_shells": {"La 5d": {"electrons_per_atom": 1.9, "centre_eV": -2.74, "lower_mark_eV": -5.4, "upper_mark_eV": -0.4}, "La 4f": {"electrons_per_atom": 0.2, "centre_eV": -2.44, "lower_mark_eV": -4.3, "upper_mark_eV": -0.4}, "Pd 4d": {"electrons_per_atom": 9.2, "centre_eV": -3.27, "lower_mark_eV": -5.1, "upper_mark_eV": -1.9}, "B 2p": {"electrons_per_atom": 2.5, "centre_eV": -4.5, "lower_mark_eV": -6.3, "upper_mark_eV": -0.7}, "Sb 5s": {"electrons_per_atom": 1.5, "centre_eV": -10.22, "lower_mark_eV": -10.8, "upper_mark_eV": -5.7}, "Sb 5p": {"electrons_per_atom": 3.6, "centre_eV": -3.37, "lower_mark_eV": -5.7, "upper_mark_eV": -0.5}}, "states_at_the_fermi_level_per_eV_per_atom": 0.27, "mean_states_per_eV_per_atom_in_ranges_from_the_fermi_level": {"−1.5 to 0 eV": 0.44, "−0.3 to 0 eV": 0.36, "0 to 0.3 eV": 0.28, "0 to 1.5 eV": 0.37}, "shares_at_the_fermi_level_percent": {"La 5d": 30, "Pd 4d": 27, "Sb 5p": 10, "B 2p": 9, "La 4f": 3, "the rest": 21}, "states_at_the_fermi_level_per_eV_per_atom_of_its_element": {"La 5d": 0.41, "La 4f": 0.037, "Pd 4d": 0.12, "B 2p": 0.25, "Sb 5s": 0.011, "Sb 5p": 0.27}}, "ground_state": {"method": "r²SCAN", "program": "our DFT code", "energy_above_hull_meV_per_atom": 27, "magnetic_order": "none"}, "notes_on_the_results": {"notes": ["Within 1.5 eV of the Fermi level the density of states, per eV and atom and averaged over about 0.1 eV, is highest (0.70) at the upper end of that range. Within 1.5 eV of the Fermi level it is lowest (0.24) at +0.70 eV."]}, "run_times": {"this_property": ["Our DFT code, r²SCAN single point with density of states (10 atoms, 7×7×7 k-mesh, 14×14×14 k-mesh for the density of states): 29 s on 16 vCPUs (AMD EPYC)."]}}